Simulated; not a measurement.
{"formula": "PaOsSn", "space_group": "P-62m", "property": "electric field gradients and quadrupole couplings", "method": {"name": "r²SCAN", "program": "dft", "known_error": "These runs use's own PAW data, which differ from the ground state's."}, "notes": ["The gradients are for atoms at rest. Vzz is the tensor's principal value of largest size. A coupling is the size of eQVzz/h, for the isotope's tabulated quadrupole moment Q (Stone, IAEA, INDC(NDS)-0833, 2021). A site's number counts its element's sites in the structure's order.", "Spin–orbit coupling is left out, which can move the gradients at and beside Pa, Os and Sn. In our tests it moved some heavy elements' by next to nothing, and Bi's in Bi₂Se₃ by over half.", "The remaining notes are on the crystal's structure and ground state.", "Few compounds of Pa have been made, so a missing competing phase is likelier than usual.", "DFT can miss strong correlation in the 5f bands of protactinium, so the real states at the Fermi level may be quite different."], "caution": "Some of these results are doubtful; see the notes after them.", "structure": {"cell": {"a": 7.398, "c": 4.014}, "sites": [["Pa", "3f", 0.411, 0, 0], ["Os", "1a", 0, 0, 0], ["Os", "2d", "1/3", "2/3", 0.5], ["Sn", "3g", 0.7469, 0, 0.5]], "relaxed_in": "r²SCAN", "starting_structure": "a calculated one from the Alexandria database"}, "values": {"sites": {"Pa": {"Vzz_1e21_V_per_m2": null}, "Os1": {"Vzz_1e21_V_per_m2": 8.85, "asymmetry": 0.0, "Vzz_axis": "along c", "isotope": "189Os", "quadrupole_coupling_size_MHz": 184, "highest_NQR_line_MHz": 92.1}, "Os2": {"Vzz_1e21_V_per_m2": 44.4, "asymmetry": 0.0, "Vzz_axis": "along c", "isotope": "189Os", "quadrupole_coupling_size_MHz": 924, "highest_NQR_line_MHz": 462}, "Sn": {"Vzz_1e21_V_per_m2": -7.47, "asymmetry": 0.26}}}, "ground_state": {"method": "r²SCAN", "program": "dft", "energy_above_hull_meV_per_atom": 0, "magnetic_order": "none"}, "notes_on_the_results": {"notes": ["In 10²¹ V/m², Vzz comes out as −17.7 (asymmetry 0.51) at Pa. That isn't given as a value, since the f shell may be partly filled, and this calculation can't be relied on for which of its orbitals are filled.", "By Löwdin's projections in the DFT code, Os1's d orbitals hold 7.16 electrons, and dxy + dx²−y² − (dxz + dyz)/2 − dz² is +0.02, with z along the axis of Vzz; Os2's d orbitals hold 7.00 electrons, and dxy + dx²−y² − (dxz + dyz)/2 − dz² is +0.03, with z along the axis of Vzz. These counts move charge from anions to cations, so they compare only between sites with like neighbours, and to about 0.03 electron. A positive imbalance makes Vzz more positive, but uneven p orbitals, which aren't counted, often outweigh it.", "At Sn, a coarser mesh of k-points may change the gradient by up to a quarter, or by 0.04 × 10²¹ V/m² where it is small.", "We haven't compared a gradient at Os1 and Os2 with measurement, so the known error doesn't cover it.", "The remaining notes are on the crystal's structure and ground state.", "Spin–orbit coupling takes the ground state's density of states at the Fermi level from 0.37 to 0.45 per eV per atom."]}, "run_times": {"this_property": ["r²SCAN single point with electric field gradients (9 atoms, 2,420 k-points): 1.9 min on 4 vCPUs (Intel Xeon).", "r²SCAN single point with electric field gradients on a coarser k-mesh as a check (9 atoms, 1,296 k-points): 94 s on 4 vCPUs (Intel Xeon).", "r²SCAN single point (9 atoms, 588 k-points): 62 s on 4 vCPUs (Intel Xeon).", "Together these used 18 vCPU-minutes."]}}